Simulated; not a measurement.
{"formula": "K2Cd(SeO3)2", "space_group": "R-3m", "property": "point defect", "of": {"defect": "interstitial O"}, "method": {"name": "r²SCAN supercell at one k-point, searched from several starting structures in PBEsol, corrected for its size, and set against HSE06's band edges", "program": "VASP 6.6.1, with our DFT code for the band edges and the permittivity, and pydefect 0.10.1 for the correction", "known_error": "This sort of defect wasn't checked systematically, but donors' levels deeper than 0.1 eV were 0.4 eV from measured ones on average, and anion vacancies' 0.6 eV, and localised holes were up to 0.8 eV too deep; formation energies were 0.5 eV off for Schottky and Frenkel pairs, nearly all in halides, and a like calculation of neutral oxygen vacancies was 0.8 eV off."}, "notes": ["Charges from +2 to −2 were calculated, in a supercell of 66 atoms whose images lie 10.7 Å apart. There, at one mean-value k-point, away from Γ, VASP relaxed 16 defect structures with PBEsol, and then, with r²SCAN, the best at each charge that the defect held. A relaxation stops, often at its first step in the second functional, once it is predicted to gain under 4 meV more in the first or 8 meV in the second, and that gain is counted. One that runs out of steps may have up to 50 meV left. The size correction (after Kumagai and Oba) uses a static permittivity of 5.0 to 10.4 by axis.", "The remaining notes are on the crystal's structure and ground state.", "The gap in r²SCAN is typically 20 to 30% too narrow, by our tests."], "caution": "Some of these results are doubtful; see the notes after them.", "values": {"host_band_gap_eV": 5.47, "stable_charges": [1, 0, -1, -2], "further_charges_may_be_stable": true, "transition_levels": [{"charges": "+1/0", "above_valence_band_eV": 0.78, "below_conduction_band_eV": 4.69}, {"charges": "0/-1", "above_valence_band_eV": null, "below_conduction_band_eV": null}, {"charges": "-1/-2", "above_valence_band_eV": 3.91, "below_conduction_band_eV": 1.56, "kind": "hole localised at the defect"}], "formation_energy_with_fermi_level_at_valence_band_top_eV": {"+1": 2.05, "0": 2.83, "-1": 4.6, "-2": 8.51}, "formation_energy_with_fermi_level_in_mid_gap_eV": 1.87, "growth_for_these_energies": {"favours_the_defect": "most", "chemical_potentials_from_elements_at_0_K_eV": {"O": -1.1}, "in_equilibrium_with": ["O₂ gas at 1000 K and 1 bar"]}, "opposite_growth": {"chemical_potentials_from_elements_at_0_K_eV": {"O": -1.46}, "in_equilibrium_with": ["solid K₂SeO₃ (structure by analogy)", "solid CdSe from the Materials Project"], "adds_to_formation_energy_eV": 0.36}, "unpaired_electrons": {"+1": 1, "0": 0, "-1": 1, "-2": 0}}, "structure": {"cell": {"a": 5.699, "c": 18.914}, "sites": [["K", "6c", 0, 0, 0.196], ["Cd", "3a", 0, 0, 0], ["Se", "6c", 0, 0, 0.3762], ["O", "18h", 0.1561, 0.8439, 0.5861]], "relaxed_in": "r²SCAN", "starting_structure": "a measured one from the Crystallography Open Database"}, "ground_state": {"method": "r²SCAN", "program": "our DFT code", "energy_above_hull_meV_per_atom": 0, "magnetic_order": "none"}, "notes_on_the_results": {"notes": ["Aligned by the mean electrostatic potential, HSE06's valence-band top lies 0.63 eV below r²SCAN's, and its conduction-band bottom 0.37 eV above r²SCAN's, whose gap is 4.46 eV with the supercell's settings. Unless it is said below, a deep level stays put while those edges move, so its depth changes by that edge's shift.", "The level (0/−1) isn't settled, since if the localised hole comes out too deep, it comes out too near the valence band. The crossing (0/−2) doesn't depend on that, and lies 2.84 eV above the valence-band top. At the level (−1/−2) the hole is localised on a pair of O that were 3.87 Å apart. Its energy is taken from the orbital that it empties, in the distorted cell with that orbital filled, since r²SCAN would spread it out, and moves with the valence-band top from r²SCAN to HSE06. In our tests holes that spread this far over their neighbours came out 0.2 to 0.3 eV too deep in a cell of the usual size.", "At a charge of −2, it has 2 Se at 2.07 Å, 1 Cd at 2.19 Å and 2 K at 2.77 to 2.87 Å. At a charge of 0, it has 1 O at 1.46 Å. At a charge of +1, with one unpaired electron and 67% of the atoms' spin on two O, it has 1 O at 1.36 Å. At a charge of +2, it has 1 O at 1.42 Å, and one O atom has moved 1.4 Å off its site. At a charge of −1 the defect has the localised hole. It is shared by two O, which close from 3.87 to 3.56 Å and hold 31% and 23% of its orbital. Another bond of 2.06 Å, between one O and one Se, lengthens by 0.39 Å.", "From its element at 0 K, whatever else that would form, it costs 1.10 eV less.", "The following capture's numbers are only for information, and aren't settled, since the carrier is loosely trapped, and in GaN such a one's emission came out 0.8 eV too low. At a charge of −1 the defect can capture an electron from the conduction-band bottom, which frees 1.56 eV. The atoms then move, by 5.4 amu^½ Å in mass-weighted distance, and give 1.29 eV to phonons, so the emission peaks at 0.27 eV. Of that relaxation, 0.37 eV is the correction for the cell's size, mostly for the ions' polarisation beyond it. The motion and its forces are only those within the cell. By the forces that set off that motion, the phonons' mean energy is 56 meV, and so the Huang–Rhys factor is 23. That makes the band 0.63 eV wide at half its height in the cold, and 0.71 eV at 300 K. The two states' parabolas cross 0.01 eV up, which is the classical barrier to capture without light. Any error in HSE06's gap passes into these energies.", "At a charge of +2, but for the move of the valence-band top to HSE06's, holes are bound hardly more deeply than in the perfect crystal, if at all, and may lie on the host. So that charge isn't counted. By this method a hole also traps itself in the perfect crystal, by 0.87 eV, so no more than the rest of its depth binds it to the defect. Whether a charge more positive than +1 is stable isn't known, since that turns on an energy that this method can't give.", "These numbers aren't settled, and are only for information. With the Fermi level at the valence-band top, the formation energy came out at 1.73 eV at a charge of +2. Counted from the valence-band top, the runs put the level (+2/+1) at 0.32 eV and the level (0/−1) at 1.78 eV.", "O₂ is taken as no richer than at 1000 K and 1 bar, and all else is at 0 K. With the Fermi level less than 1.21 eV below the conduction-band bottom its energy is below zero, so it would form until it had pushed the Fermi level back.", "By this method, the last hole at a charge of +1 is bound hardly more deeply, if at all, than one that traps itself in the perfect crystal, which gains 0.87 eV with its self-interaction avoided. So it may belong or pass to the host, and that charge may not be stable. Each charge's spin was chosen at a k-point that splits degenerate levels, and in PBEsol unless another came close there, so a higher one may be the true one. Only its likeliest places were calculated, so a lower one may have been missed. Only the nearest neighbours are listed, so longer bonds may be left out. HSE06 often makes so wide a gap too narrow, by a few tenths of an eV or, in the widest, by over 2 eV, so levels may lie further from one edge or both than is given, and one just inside the true gap may be missed. The edges' error also passes into the formation energies of charged states, and of those with a shallow or localised carrier."]}, "run_times": {"this_property": ["Our DFT code, r²SCAN single point (11 atoms, 4×4×4 k-mesh): 6 s on 4 vCPUs (Intel Xeon).", "Our DFT code, HSE06 single point with band energies (11 atoms, 36 k-points, bands at 3 k-points): 32 s on 16 vCPUs (Intel Xeon).", "Our DFT code, r²SCAN single point with band energies (11 atoms, 100 k-points, bands at 4 k-points): 9 s on 4 vCPUs (Intel Xeon).", "Our DFT code, r²SCAN DFPT Γ-point phonons, permittivity and Born charges with their ground state (11 atoms, 4×4×4 k-mesh, further k-points of its own for the field's response): 27 s on 16 vCPUs (Intel Xeon).", "pydefect, finite-size charge corrections, 22 runs: 2 to 4 s each on 4 vCPUs, summing to 53 s.", "Its runs, timed or not, include those on the perfect crystal, and any on an element, but not those behind its hull of competing phases."]}}